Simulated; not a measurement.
{"property": "capture of carriers at a defect's level", "host": "zinc-blende GaAs", "formula": "GaAs", "space_group": "F-43m", "defect": "Se on a site of As next to a vacancy of As", "symbol": "Se_As–v_As", "level": "(-1/-2)", "method": "Every value is calculated by DFT, and not measured, in our plane-wave PAW DFT code. Each is under its method's name: the screened hybrid HSE06; DD-r²SCAN, which is r²SCAN with a share of 1/ε∞ = 0.086 of unscreened exact exchange; the middle-range hybrid HISS; or plain r²SCAN, whose gap is too narrow. The cell has 216 sites, on r²SCAN's lattice, with one mean-value k-point and smooth cutoffs centred on 300 eV (HSE06 and HISS) and 450 eV (DD-r²SCAN and r²SCAN). The defect's runs and the band edges take large frozen cores for As. Each charge's start came from a search of many sites, shapes and spins in r²SCAN and HSE06, on an earlier build. HSE06 relaxed those starts. To find two states that a downhill path joins, one charge's structure is then given the other charge and relaxed. Each method relaxed both states at those spins, and followed each along the line through the minima, with closed shells kept unpolarised. Lower electronic states were searched for at both minima's structures, and not at the other points. The points take a looser SCF tolerance than the default, which moved a test's energy by under 0.2 meV. Where the carrier leaves its orbital on the defect, the difference of the two curves is extended as a straight line. Levels have Kumagai and Oba's correction (Phys. Rev. B 89, 195205), and count from that method's own band edges. The ions beyond the cell are added, as a second vibration that a point charge displaces, to the relaxation energies, Huang–Rhys factors, light, barriers and cross-sections. Cross-sections follow Alkauskas, Yan and Van de Walle (Phys. Rev. B 90, 075202), on each method's anharmonic curves. All take HSE06's electron–phonon coupling with the bands within 26 meV of the edge, uncorrected for the cell's charge, and a point charge's Sommerfeld factor at HSE06's harmonic mean mass. That analysis is by our own code. There is no spin–orbit coupling, dispersion term, vibrational entropy or narrowing of the gap by vibrations.", "lab_check": {"result": "This kind missed most of the marks that were set before it was compared with measurements. Only its levels passed. The figures are HSE06's, mostly for Si, Ge and GaN, and no gate oxide or silicon nitride was checked.", "levels": "Passed in HSE06 and DD-r²SCAN, and missed in the other two. 55 of 57 were found, and missed by 0.13 eV on average (10% of the gap), and by up to 0.67. DD-r²SCAN's missed by 0.13, HISS's by 0.18 and r²SCAN's by 0.28. Differences within a host missed by 0.14 eV, which is 90% of their mean size, though those over 0.2 eV had the right sign in 93% of pairs. The only three in oxides (Ga₂O₃ and ZnO) were all about 0.4 eV too shallow (34 to 71% of their depth). HSE06's gaps of GaN and AlN are 8% too narrow, and the other hybrids' 5 to 16% too wide. Oxides' gaps may be further off.", "relaxation_energies": "Missed. 20 were too large by 0.17 eV on average (53% of the measured mean), as an offset and not a factor, and the other hybrids' were larger still. In GaN about 0.07 eV of that comes from how the measured ones are defined. Changes within a host were good to 28%, and those over 0.1 eV had the right sign in 96% of pairs. Ten phonon energies were 37% too low, largely as they leave out the ions beyond the cell.", "light": "Missed. All 16 energies were too low, by 0.45 eV on average (17%; DD-r²SCAN's missed by 12% and HISS's by 11%) and by up to 1.3 in ZnO, though changes over 0.2 eV within a host all had the right sign. Ten widths in GaN were within 11% on average, but their order was unreliable.", "cross_sections": "Missed badly. 30 of 44 got a value. The 16 that release under three times their relaxation energy were off by a median factor of 10, and by up to 10⁵. The other 14 were off by a median factor of about 6,000, and by up to 10¹⁰ or more, nearly all too low, as were all 7 at attractive centres.", "barriers": "Missed. The cross-sections' own had a value for only 11, which missed by 0.02 eV on average, or as much as their size. Of the 16 classical barriers on the curves, 8 were under 0.1 eV, and the rest were 0.12 to 2.3 eV. So a high barrier or a small cross-section here doesn't show that the real capture is slow."}, "known_error": "A random sample, of 69 levels of 25 defects, was repeated in HSE06 in a cell about twice as large, at one k-point. In gaps over 2 eV the levels moved by 0.3% of the gap on average, the relaxation energies by 1.5% of their mean and the barriers by 5% of theirs. In narrower gaps those were 1.3%, 7% and 27%, the last mostly in a few cases. Cross-sections typically moved under twofold, but at worst by over 10⁵ (in Ge). By the later, fuller set of those repeats, about one in nine distances between the minima, and one in seven Huang–Rhys factors, moved by 10% or more. Searching 26 crossings in all coordinates changed their barriers by about 20% of their mean, and lowered 5 by over 0.1 eV. In a small cell, VASP's HSE06 repeated 172 sums of the two relaxation energies to 0.3% of their mean in the wider gaps, and to 0.5% in the narrower. In one more it ended in another electronic state, and was 55% higher. A barrier that rests on an extended curve is rough. Searching 61 defects again, with three times the random moves, found a lower state at 7 of their 183 stable charges (4%).", "definitions": "Q is the mass-weighted distance along the straight line from the higher charge's minimum (x = 0) to the lower's (x = 1). A charge's relaxation energy is its energy at the other's structure above its own minimum. Its phonon energy is from the cell's curvature along Q about that minimum, and its Huang–Rhys factor counts the phonons in its relaxation. A barrier on the curves is the least classical energy at which the two states meet, with the carrier at its band's edge. Tunnelling or a crossing off the line can make a real activation energy far lower, and a repulsive centre's field adds to it. Marcus's is (released − λ)²/4λ, for the mean relaxation energy λ, where the two are within twofold. A capture is inverted if it releases more than the final charge's relaxation energy. Light's energies are vertical ones, between the level and that band's edge. They're given where they lie in the gap and both charges keep the carrier on the defect, and don't show that it glows. A width is at half height, for a Gaussian. It takes one vibration along the line for all those in the cell, and so is narrower than they would give wherever soft and stiff ones both take part. A cross-section is for direct capture by many phonons alone, into one final structure, and is the coefficient over √(3kT/m), with the density-of-states mass. It leaves out capture through excited or hydrogen-like states, other vibrations, Auger capture and light, so a real one can be far larger. The carrier is taken to be in its band, though many oxides trap holes by themselves. A host's atom between the sites, with an empty site beside it, has sometimes just swung aside by about 1 Å, with its bonds whole. A small v is a vacancy.", "notes_with_values_in_HSE06_unless_they_name_another_method": ["Some of these results are doubtful; see the notes after them."], "band_gap_eV": {"HSE06": 1.35, "DD-r²SCAN": 1.35, "HISS": 1.72, "r²SCAN": 0.96}, "level_above_valence_band_eV": {"HSE06": 0.61, "DD-r²SCAN": 0.61, "HISS": 0.69, "r²SCAN": 0.46}, "distance_between_the_minima_u½Å": {"HSE06": 2.58, "DD-r²SCAN": 1.85, "HISS": 2.23, "r²SCAN": 1.6}, "longest_move_of_an_atom_Å": {"HSE06": 0.21, "DD-r²SCAN": 0.1, "HISS": 0.12, "r²SCAN": 0.09}, "part_of_each_relaxation_energy_from_ions_beyond_the_cell_eV": 0.01, "states": [{"charge": -1, "net_spin_μB": 1, "structure_in_HSE06": "One Ga lies on a 4-fold site of As, with 3 Ga at 2.41 to 2.54 Å. One Se lies on a 4-fold site of As, with 3 Ga at 2.47 to 2.49 Å. A 4-fold site of Ga is empty, 2.36 Å from the Ga and 2.41 Å from the Se. Those two atoms are 3.96 Å apart.", "relaxation_energy_eV": {"HSE06": 0.13, "DD-r²SCAN": 0.1, "HISS": 0.15, "r²SCAN": 0.08}, "phonon_energy_meV": {"HSE06": 12, "DD-r²SCAN": 15, "HISS": 17, "r²SCAN": 14}, "Huang_Rhys_factor": {"HSE06": 9.7, "DD-r²SCAN": 6.2, "HISS": 8.8, "r²SCAN": 4.9}}, {"charge": -2, "net_spin_μB": 0, "structure_in_HSE06": "One Ga lies on a 4-fold site of As, with 3 Ga at 2.40 Å. One Se lies on a 4-fold site of As, with 3 Ga at 2.48 to 2.49 Å. A 4-fold site of Ga is empty, 2.55 Å from the Ga and 2.41 Å from the Se. Those two atoms are 4.05 Å apart.", "relaxation_energy_eV": {"HSE06": 0.2, "DD-r²SCAN": 0.14, "HISS": 0.27, "r²SCAN": 0.1}, "phonon_energy_meV": {"HSE06": 15, "DD-r²SCAN": 18, "HISS": 22, "r²SCAN": 17}, "Huang_Rhys_factor": {"HSE06": 13.0, "DD-r²SCAN": 7.6, "HISS": 12.0, "r²SCAN": 5.6}}], "electron_capture": {"reaction": "Se_As–v_As(-1) + e⁻ → Se_As–v_As(-2)", "centre": "repulsive", "energy_released_eV": {"HSE06": 0.73, "DD-r²SCAN": 0.74, "HISS": 1.02, "r²SCAN": 0.49}, "barrier_on_the_curves_eV": {"HSE06": 0.2, "DD-r²SCAN": 0.33, "HISS": 0.33, "r²SCAN": 0.2}, "Marcus's_barrier_eV": {"HSE06": 0.49, "DD-r²SCAN": 0.79, "HISS": 0.77, "r²SCAN": 0.45}, "emitted_light_eV": {"HSE06": 0.53, "DD-r²SCAN": 0.6, "HISS": 0.75, "r²SCAN": 0.39}, "its_width_at_0_K_eV": {"HSE06": 0.15, "DD-r²SCAN": 0.14, "HISS": 0.19, "r²SCAN": 0.11}, "absorbed_light_that_frees_the_carrier_eV": {"HSE06": 0.86, "DD-r²SCAN": 0.84, "HISS": 1.18, "r²SCAN": 0.57}, "doubts_on_the_cross_section": "In HSE06 the capture releases over three times its relaxation energy, where one vibration gives far too little, and other routes usually take over. The coupling along the line is very weak, as it is where symmetry forbids it, so other vibrations, or a band just past the edge, may carry the capture. With the coupling at Se_As–v_As(-1) instead, HSE06 gives 1.3e-21 cm².", "direct_multiphonon_cross_section_at_300_K_cm²": {"HSE06": 1e-23, "DD-r²SCAN": "under 1e-24", "HISS": "under 1e-24", "r²SCAN": 1.1e-23}, "in_HSE06": {"coupling_eV_per_u½Å": 0.0, "coupling_taken_at": "Se_As–v_As(-2)", "Sommerfeld_factor_at_300_K": 0.24, "coefficient_at_300_K_cm³_per_s": 4.9e-16, "cross_section_cm²": {"150 K": "under 1e-24", "450 K": 8.9e-23}, "its_activation_energy_near_300_K_eV": 0.16}}, "hole_capture": {"reaction": "Se_As–v_As(-2) + h⁺ → Se_As–v_As(-1)", "centre": "attractive", "energy_released_eV": {"HSE06": 0.61, "DD-r²SCAN": 0.61, "HISS": 0.69, "r²SCAN": 0.46}, "barrier_rests_on_an_extended_curve_in": "HSE06, DD-r²SCAN and r²SCAN", "barrier_on_the_curves_eV": {"HSE06": 0.7, "DD-r²SCAN": 0.93, "HISS": "not found, as the level stops moving", "r²SCAN": 0.61}, "Marcus's_barrier_eV": {"HSE06": 0.3, "DD-r²SCAN": 0.48, "HISS": 0.27, "r²SCAN": 0.39}, "emitted_light_eV": {"HSE06": 0.49, "DD-r²SCAN": 0.51, "HISS": 0.54, "r²SCAN": 0.39}, "its_width_at_0_K_eV": {"HSE06": 0.09, "DD-r²SCAN": 0.09, "HISS": 0.09, "r²SCAN": 0.08}, "absorbed_light_that_frees_the_carrier_eV": {"HSE06": 0.82, "DD-r²SCAN": 0.75, "HISS": 0.97, "r²SCAN": 0.57}, "doubts_on_the_cross_section": "In HSE06 the capture releases over three times its relaxation energy, where one vibration gives far too little, and other routes usually take over. An attractive centre often captures much faster through its hydrogen-like states.", "direct_multiphonon_cross_section_at_300_K_cm²": {"HSE06": 3.6e-20, "DD-r²SCAN": 1.7e-21, "r²SCAN": 9e-19}, "its_range_among_the_hybrids_in_decades": 1.3, "in_HSE06": {"coupling_eV_per_u½Å": 0.033, "coupling_taken_at": "Se_As–v_As(-1)", "Sommerfeld_factor_at_300_K": 8.7, "coefficient_at_300_K_cm³_per_s": 5.6e-13, "cross_section_cm²": {"150 K": 1.7e-22, "450 K": 1.6e-18}, "its_activation_energy_near_300_K_eV": 0.24}}, "agreement_between_methods": {"the_level_lies": {"in the gap's lower half": "HSE06, DD-r²SCAN, HISS and r²SCAN"}, "the_lower_barrier_on_the_curves_is": {"the electron's": "HSE06, DD-r²SCAN and r²SCAN"}, "the_electron's_capture_is": {"inverted": "HSE06, DD-r²SCAN, HISS and r²SCAN"}, "the_hole's_capture_is": {"inverted": "HSE06, DD-r²SCAN, HISS and r²SCAN"}, "range_of_λ_among_the_hybrids_as_percent_of_its_mean": 55}, "atoms_in_HSE06": {"orbital_that_takes_the_carrier": "By Löwdin's projections at x = 0.5 and one k-point, which can make like atoms differ, it has 14% on Ga1 (mostly p), 10% on Ga7 (mostly p), 9% on Ga6 (mostly p), 6% on As2 (mostly p) and 6% on As1 (mostly p), and 17% on the half of the atoms that is furthest from the defect.", "bonds_and_near_distances_that_change_most_Å_from_-1_to_-2": ["Ga1–Ga7 2.538 → 2.404", "Ga1–Ga6 2.514 → 2.404", "As5–Ga9 2.454 → 2.422", "As4–Ga8 2.451 → 2.422", "Ga7–As6 2.488 → 2.516", "Ga6–As3 2.438 → 2.463"], "columns": "atom | place at x = 0, in Å from the defect's middle | move to x = 1, in Å | moments at x = 0 and 1, in μB | Bader charges likewise", "nearest_atoms": ["Ga1 | -1.40 1.41 -0.36 | -0.08 0.07 -0.19 | 0.17 0.00 | 0.15 0.16", "Se1 | 1.39 -1.39 -0.53 | -0.01 0.01 -0.01 | 0.00 0.00 | -0.80 -0.80", "As1 | -1.32 -1.21 2.09 | 0.01 -0.02 0.01 | 0.04 0.00 | -0.69 -0.68", "As2 | 1.20 1.32 2.09 | 0.02 -0.01 0.01 | 0.04 0.00 | -0.69 -0.68", "Ga2 | -2.80 2.78 1.05 | 0.02 -0.01 -0.05 | 0.00 0.00 | 0.56 0.54", "Ga3 | 0.04 -2.89 -1.96 | -0.02 0.01 -0.01 | 0.00 0.00 | 0.88 0.87", "Ga4 | 2.89 -0.05 -1.97 | -0.01 0.02 -0.01 | 0.00 0.00 | 0.88 0.87", "Ga5 | 2.85 -2.85 0.86 | -0.01 0.01 0.00 | 0.00 0.00 | 0.88 0.87", "Ga6 | 0.09 2.71 -1.91 | 0.01 0.04 0.07 | 0.11 0.00 | 0.57 0.53", "Ga7 | -2.74 -0.09 -1.91 | -0.02 -0.01 0.07 | 0.13 0.00 | 0.58 0.53", "As3 | 1.48 1.36 -3.39 | -0.01 0.03 0.01 | 0.01 0.00 | -0.82 -0.82", "As4 | 1.44 4.23 -0.51 | 0.05 0.04 -0.01 | 0.06 0.00 | -0.80 -0.83", "As5 | -4.24 -1.45 -0.50 | -0.04 -0.05 -0.01 | 0.06 0.00 | -0.80 -0.83", "As6 | -4.19 1.37 -3.31 | -0.01 -0.02 0.00 | 0.02 0.00 | -0.81 -0.82", "Ga8 | 2.84 5.65 -1.94 | 0.02 0.02 0.01 | 0.02 0.00 | 0.81 0.81", "Ga9 | -5.66 -2.85 -1.94 | -0.02 -0.02 0.01 | 0.02 0.00 | 0.80 0.81"]}, "curves_in_HSE06": {"columns": "x | Q in u½Å | the cell's energy in eV above its own minimum, of Se_As–v_As(-1) | of Se_As–v_As(-2). Brackets mark a point that the curve leaves out, as one charge's electrons are changing their state there or before it, and a dash one that wasn't obtained.", "points": ["-4.84 | -12.51 | 2.303 | –", "-3.44 | -8.89 | 1.369 | (2.803)", "-2.20 | -5.68 | 0.588 | 1.682", "-1.08 | -2.80 | 0.146 | 0.773", "0.00 | 0.00 | 0.000 | 0.187", "0.25 | 0.65 | 0.007 | 0.106", "0.50 | 1.29 | 0.029 | 0.047", "0.75 | 1.94 | 0.065 | 0.012", "1.00 | 2.58 | 0.114 | 0.000", "1.86 | 4.80 | (0.371) | 0.138", "2.80 | 7.24 | – | 0.580", "3.86 | 9.98 | – | 1.352", "5.17 | 13.34 | – | 2.530"]}, "host_crystal": {"primitive_cell_Å": ["2.8340 -2.8341 0.0000", "-2.8340 0.0000 -2.8340", "2.8340 2.8341 0.0000"], "supercell_matrix": [[3, 6, 3], [3, 0, 3], [3, 0, -3]], "nearest_image_Å": 17, "means_over_directions_in_r²SCAN": {"optical_permittivity": 11.67, "static_permittivity": 13.6, "mean_longitudinal_optical_phonon_meV": 36}, "masses_of_one_band_and_valley_in_HSE06": {"electron": {"density_of_states": 0.061, "harmonic_mean": 0.061}, "hole": {"density_of_states": 0.58, "harmonic_mean": 0.13}}}, "notes_on_the_results": {"notes_with_values_in_HSE06_unless_they_name_another_method": ["This Se_As–v_As(-1) lies 0.14 eV above the lowest that was found at that charge, and so is metastable. The level between the two charges' lowest states is at 0.75 eV from the valence band's edge.", "The search for starts, in HSE06 or r²SCAN, met a state well under its own lowest Se_As–v_As(-1), at this charge or another, in which the host had rearranged further or another defect had formed. That state wasn't taken as a start.", "In Se_As–v_As(-1) an atom has taken another's site.", "The search for starts, in HSE06 or r²SCAN, met a state well under its own lowest Se_As–v_As(-2), at this charge or another, in which the host had rearranged further or another defect had formed. That state wasn't taken as a start.", "In Se_As–v_As(-2) an atom has taken another's site.", "In HISS the level stops moving along the line before it reaches the valence band. An excited state, which an extended curve may follow, or other motions could still take it there, so this doesn't show that holes are captured slowly.", "In HISS the carrier moves to other atoms on the way to the valence band, and the curves follow it. Its first orbital might still reach the band.", "In this host bonds that should be equal can come out slightly unequal. "]}, "run_times": ["HSE06 relaxation and search for lower electronic states in our DFT code, 4 runs (215 atoms): 30 to 71 s each on one H100.", "HSE06 in our DFT code: both charges' relaxations, the points of both curves, and the searches for lower electronic states (215 atoms): 237 s on one H100.", "HSE06 relaxation of the perfect supercell, and band edges in the primitive cell, in our DFT code (216 atoms): 13 s on one H200.", "HSE06 electron–phonon couplings with the band edges in our DFT code (215 atoms): 191 s on one H100.", "DD-r²SCAN in our DFT code: both charges' relaxations, the points of both curves, and the searches for lower electronic states (215 atoms): 479 s on one H100.", "DD-r²SCAN relaxation of the perfect supercell, and band edges in the primitive cell, in our DFT code (216 atoms): 23 s on one H100.", "HISS in our DFT code: both charges' relaxations, the points of both curves, and the searches for lower electronic states (215 atoms): 317 s on one H100.", "HISS relaxation of the perfect supercell, and band edges in the primitive cell, in our DFT code (216 atoms): 24 s on one H100.", "r²SCAN in our DFT code: both charges' relaxations, the points of both curves, and the searches for lower electronic states (215 atoms): 2,846 s on 32 vCPUs (AMD EPYC 9755).", "r²SCAN relaxation of the perfect supercell, and band edges in the primitive cell, in our DFT code (216 atoms): 41 s on 32 vCPUs (AMD EPYC)."]}